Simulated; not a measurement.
{"formula": "Y2C", "space_group": "R-3m", "property": "shifts of the vibrations at Γ with pressure", "method": {"name": "harmonic modes at Γ, from force constants by displacements in r²SCAN+rVV10, in cells with 2% less and more volume, with the shape and atoms relaxed, in the same magnetic order", "program": "The DFT code, with our own scripts for the modes and their slopes", "known_error": "In our only test on a metal, Sb, the slope was nearly twice the measured one, while in 14 insulators without moments, half of 62 measured slopes, all under 10 cm⁻¹ per GPa, were met within 0.4."}, "notes": ["A Grüneisen parameter is −d ln ν/d ln V, and a slope is that times the frequency over the bulk modulus, both at zero pressure and 0 K.", "In our tests, two codes' Grüneisen parameters differed by up to 0.15 for lines above 170 cm⁻¹, and mostly by up to 0.4 for those from 90 to 150, and none under 90 was compared. For a line near 90 cm⁻¹ that pressure softens fast, they were −5.9 and −4.4.", "The k-points can move a metal's low modes far: in our tests a denser mesh raised one by half in one metal, and made a large imaginary one real in another."], "caution": "Some of these results are doubtful; see the notes after them.", "values": {"highest_mode_slope_cm-1_per_GPa": 6.3, "highest_mode_gruneisen_parameter": 1.07, "least_gruneisen_parameter_of_modes_from_50_cm-1": 0.7, "modes": [{"frequency_cm-1": 135, "symmetry": "Eg", "allowed_in": "Raman", "gruneisen_parameter": 0.7, "slope_cm-1_per_GPa": 1.5, "kinetic_energy_and_motion": "Y 100%"}, {"frequency_cm-1": 234, "symmetry": "A1g", "allowed_in": "Raman", "gruneisen_parameter": 1.05, "slope_cm-1_per_GPa": 3.8, "kinetic_energy_and_motion": "Y 100%"}, {"frequency_cm-1": 341, "symmetry": "Eu", "allowed_in": "infrared", "gruneisen_parameter": 0.8, "slope_cm-1_per_GPa": 4.2, "kinetic_energy_and_motion": "C 94%; stretches Y–C"}, {"frequency_cm-1": 384, "symmetry": "A2u", "allowed_in": "infrared", "gruneisen_parameter": 1.07, "slope_cm-1_per_GPa": 6.3, "kinetic_energy_and_motion": "C 94%; stretches Y–C"}], "bulk_modulus_GPa": 65, "percent_change_of_axes_for_1_percent_of_volume": {"a": 0.27, "c": 0.46}}, "structure": {"cell": {"a": 3.609, "c": 18.311}, "sites": [["Y", "6c", 0, 0, 0.2601], ["C", "3a", 0, 0, 0]], "relaxed_in": "r²SCAN+rVV10", "starting_structure": "a measured one from the Crystallography Open Database"}, "ground_state": {"method": "r²SCAN+rVV10", "program": "dft", "energy_above_hull_meV_per_atom": 0, "magnetic_order": "ferromagnetic"}, "notes_on_the_results": {"notes": ["If it's really a metal, free electrons largely hide the infrared lines.", "A separate calculation of its harmonic spectrum, by frozen waves, found no imaginary mode at its own wavevectors.", "The remaining notes are on the crystal's structure and ground state.", "Learned potentials relaxed some other structures of this formula and put them higher, and DFT didn't calculate them, so one may still be lower.", "DFT often gives a metal weak moments that the real one lacks, so this one's may not be real."]}, "run_times": {"this_property": ["r²SCAN+rVV10 relaxation in a fixed cell, 5 runs (3 atoms, 2,916 k-points, spin-polarised): from 20 s (1 step) to 47 s (4 steps) on 16 vCPUs, summing to 2.7 min.", "r²SCAN+rVV10 finite-difference Γ-point phonons with their ground state, 3 runs (3 atoms, 2,916 k-points, spin-polarised): 51 to 64 s each on 16 vCPUs (AMD EPYC), summing to 2.9 min.", "Together these used 89 vCPU-minutes."]}}